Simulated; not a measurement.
{"formula": "ScRu2In", "space_group": "P4/mmm", "property": "optical response and colour of a metal", "method": {"name": "r²SCAN", "program": "dft", "known_error": "In our tests on 21 metals, its reflectance near 633 nm missed the measured one by 4 percentage points in the median, but by 19 to 28 in copper, TiN and AuAl₂, and in an earlier test by 38 in VN."}, "notes": ["The spectrum is that of independent particles, without local fields or spin–orbit coupling. The free electrons' damping isn't calculated, but taken as 0.1 eV. The transitions between bands are smeared by 0.1 eV, and their lifetimes, which would smooth peaks and dips, are left out.", "A reflectance is a flat surface's at normal incidence, and the colour is that of its mirror reflection in daylight. They and ε are means over polarisations. The film is free-standing and has that mean ε, and the sunlight is AM1.5G. The sphere is far smaller than the wavelength, and a value for a range is a mean over photon energy. The dip is the lowest clear local minimum from 390 to 750 nm, and its place is only rough.", "These are the figures of the magnetic order that is given, and can change much with that order. The plasma energy and colour can be far off if the moments are false.", "The lowest plasmon is taken as the first energy at which ε₁ rises through zero with an ε₂ under 2, or under 5 if that zero is sharp. The strongest peak of energy loss can lie far higher. Over 8 eV ε₁ often grazes zero, so the plasmon can be many eV wide, and another zero could have counted. Its energy hasn't been tested against measurement."], "caution": "The crystal's structure or ground state is in some doubt; see the notes after the results.", "structure": {"cell": {"a": 4.473, "c": 3.266}, "sites": [["Sc", "1a", 0, 0, 0], ["Ru", "2e", 0, 0.5, 0.5], ["In", "1c", 0.5, 0.5, 0]], "relaxed_in": "r²SCAN", "starting_structure": "a calculated one from the Alexandria database"}, "values": {"unscreened_plasma_energy_of_free_electrons_eV": 5.12, "polarisation_of_plasmon_and_onset": "none, as they are those of the mean ε", "lowest_plasmon_eV": 12.61, "interband_onset_eV": null, "reflectance_percent": {"450 nm": 45, "550 nm": 40, "633 nm": 37, "650 nm": 38}, "permittivity_at_633_nm": {"ε1": 3.7, "ε2": 10}, "dip_in_reflectance": {"wavelength_nm": 620, "reflectance_percent": 37}, "interband_ε2": {"0.5 eV": 63, "0.75 eV": 27, "1 eV": 22, "1.25 eV": 19, "1.5 eV": 13, "2 eV": 10, "3 eV": 15, "5 eV": 9.7}, "colour_CIELAB": {"L*": 69, "a*": -1, "b*": -6, "C*": 6}, "sunlight_absorbed_by_an_opaque_piece_percent": 45, "daylight_through_a_10_nm_film_percent": 35, "width_of_hyperbolic_range_eV": 0.0, "absorption_of_a_small_sphere_in_water_um2_per_um3": {"400 to 700 nm": 13, "700 to 1350 nm": 8.6}, "mean_interband_ε2_from_800_to_2500_nm": 25}, "ground_state": {"method": "r²SCAN", "program": "dft", "energy_above_hull_meV_per_atom": 30, "magnetic_order": "ferromagnetic"}, "notes_on_the_results": {"notes": ["The mean ε₁ first rises through zero at 1.78 eV, but with an ε₂ of 10 that is too damped to count as a plasmon. The lowest zero that is sharp, or has little loss, is the plasmon at 12.61 eV.", "Up to 8 eV, the mean ε₂ of the transitions between bands has a local peak of 18 at 3.3 eV. It is already over 1 at 0.3 eV, the lowest energy that is looked at, so no onset is given. A clear window, in which it stays under 1 just above the plasmon, is looked for only where the plasmon lies under 5 eV.", "At 633 nm, by axis, ε is 3.9 + 12i across c and 3.1 + 6.8i along c. Depending on the polarisation, it reflects 41% across c and 30% along c, a contrast of 11 points.", "Between 0.5 and 5 eV, a small sphere of it in water absorbs with its most prominent peak at 1.76 eV, where its cross-section for each volume is 17 μm² per μm³ and ε is −0.34 + 8.8i for the polarisation that absorbs most. By 5 eV that cross-section has risen further, to 54. The sphere's plasmon needs ε₁ near −3.5 and a small ε₂.", "From 3.57 eV to 4.06 eV, ε₁ is negative for one polarisation and positive for another, and that is the widest of several such stretches. But to count as hyperbolic it has to be larger in size than ε₂ in both, and no such range is 0.05 eV wide. Within that stretch it comes nearest at 3.83 eV, where ε is 1.7 + 16i across c and −2.0 + 18i along c.", "The remaining notes are on the crystal's structure and ground state.", "DFT often gives a metal weak moments that the real one lacks, so this one's may not be real.", "The ground state leaves out spin–orbit coupling, which is strong on Ru, and can change or remove the moments, and with them the order and any gap."]}, "run_times": {"this_property": ["r²SCAN single point with independent-particle optics (4 atoms, 3,146 k-points, 1,573-point k-mesh for the optics, 65 bands, k·p interpolation between the k-points, spin-polarised): 91 s on 4 vCPUs (AMD EPYC)."]}}